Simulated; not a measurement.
{"formula": "InAsO4", "space_group": "I4_1/amd", "property": "effective masses", "method": {"name": "r²SCAN without spin–orbit coupling or phonons, as the bare bands' conductivity masses, averaged over each edge's carriers at 300 K", "program": "The DFT code and BoltzTraP2 26.3.1", "known_error": "We have no test on bands as narrow as its holes', whose masses depend strongly on the functional, and whose real carriers often hop as small polarons, while in our tests the electrons' masses of 12 semiconductors were 8% off HSE06's."}, "notes": ["A carrier's mass is the harmonic mean over directions.", "The distance to the next band is the least at one k-point, among the states within 0.1 eV of the edge.", "Coordinates of k are in the reciprocal axes of the conventional cell.", "The remaining notes are on the crystal's structure and ground state.", "The gap in r²SCAN is typically 20 to 30% too narrow, by our tests."], "values": {"electron_mass_mₑ": 0.26, "electron_masses_by_direction_mₑ": {"in the ab plane": 0.29, "along c": 0.22}, "electron_density_of_states_mass_mₑ": 0.26, "effective_density_of_conduction_states_at_300_K_per_cm3": 3.3e+18, "conduction_bottom_at": "Γ", "distance_to_the_next_conduction_band_eV": 2.83, "hole_mass_mₑ": 4.3, "hole_masses_by_direction_mₑ": {"in the ab plane": 3.5, "along c": 7.9}, "hole_density_of_states_mass_mₑ": 6.1, "effective_density_of_valence_states_at_300_K_per_cm3": 3.7e+20, "valence_top_at": "near k = (0, 0, 0.18)", "distance_to_the_next_valence_band_eV": 0.05}, "structure": {"origin_choice": 2, "cell": {"a": 6.836, "c": 6.202}, "sites": [["In", "4a", 0, 0.75, 0.125], ["As", "4b", 0, 0.25, 0.375], ["O", "16h", 0, 0.0659, 0.1934]], "relaxed_in": "r²SCAN", "starting_structure": "a calculated one from the Alexandria database"}, "ground_state": {"method": "r²SCAN", "program": "dft", "energy_above_hull_meV_per_atom": 36, "magnetic_order": "none"}, "notes_on_the_results": {"notes": ["The valence band comes within 0.02 eV of its top at Γ too.", "The remaining notes are on the crystal's structure and ground state.", "The crystal lies 36 meV per atom above another structure of this formula, one from our own calculations in space group Pbcn."]}, "run_times": {"this_property": ["r²SCAN single point with band energies, 4 runs (12 atoms, 4×4×4 k-mesh): from 7 s (bands at 1 k-point) to 24 s (bands at 77 k-points) on 4 vCPUs (Intel Xeon), summing to 54 s.", "r²SCAN single point with band energies, 3 runs (12 atoms, 4×4×4 k-mesh): from 9 s (bands at 214 k-points) to 38 s (bands at 320 k-points) on 16 vCPUs (Intel Xeon), summing to 69 s.", "BoltzTraP2, band interpolation and Boltzmann transport (12 atoms, 6 bands, 355 irreducible k-points): 15 s on 4 vCPUs (Intel Xeon).", "Together these used 23 vCPU-minutes."]}}